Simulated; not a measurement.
{"formula": "Bi25GaO39", "space_group": "P1", "property": "relaxed structure and formation energy", "method": {"name": "r²SCAN", "program": "dft", "known_error": "On oxides and halides in our tests, it missed measured formation enthalpies by 0.07 eV per atom and volumes by 1% on average. Its competing phases and elements may have used any of our builds. Put on one zero, their energies agreed within 0.13 meV per atom in nine of ten, but about one magnetic run in fifty ended in another state."}, "notes": ["A learned potential took the relaxation's first steps, and DFT finished it. No distortion of lower symmetry was looked for, except any that an order of spins or orbitals brings, so the crystal may be unstable against one.", "The values with spin–orbit coupling rest on a further run, with no atom moved. All the others leave it out. In our tests on four compounds of Pb, formation energies lay 0.12 eV per atom below measured enthalpies on average without the coupling, and 0.03 below with it.", "The hull is built from a list of measured and predicted phases of these elements, in the same method. Most of those were relaxed by a learned potential and then loosely by DFT, which in a few left the potential's cell as it was.", "Without spin–orbit coupling, which lowers free atoms of Tl, Pb, Bi and Po, the cohesive energy is too high.", "A label such as Bi1 counts that element's sites, in the structure's order.", "The formation energy is relative to rhombohedral Bi, α-Ga and O₂ molecules.", "Our list of phases has no other structure of this formula, so none was compared.", "The relaxed crystal is itself among the listed phases, one from the Materials Project.", "With spin–orbit coupling a gap in r²SCAN is usually too narrow, so it needn't be nearer the real one than the gap without."], "caution": "Some of these results are doubtful; see the notes after them.", "structure": {"cell": {"a": 8.879, "b": 8.917, "c": 14.404, "alpha": 90.49, "beta": 90.35, "gamma": 109.78}, "sites": [["Bi", "1a", 0, 0, 0], ["Bi", "1a", -0.0093, 0.3274, 0.5182], ["Bi", "1a", 0.0312, 0.6745, 0.6737], ["Bi", "1a", 0.094, 0.6238, 0.9245], ["Bi", "1a", 0.1637, 0.8296, 0.1884], ["Bi", "1a", 0.2048, 0.1954, 0.3286], ["Bi", "1a", 0.2458, 0.0747, 0.5759], ["Bi", "1a", 0.2575, 0.734, 0.435], ["Bi", "1a", 0.2844, 0.4213, 0.7579], ["Bi", "1a", 0.3459, 0.0473, 0.8391], ["Bi", "1a", 0.3502, 0.3806, 0.0089], ["Bi", "1a", 0.4443, 0.594, 0.237], ["Bi", "1a", 0.4908, 0.8289, 0.6709], ["Bi", "1a", 0.4948, 0.4823, 0.5016], ["Bi", "1a", 0.5032, 0.8379, 0.0175], ["Bi", "1a", 0.5411, 0.1866, 0.167], ["Bi", "1a", 0.593, 0.1214, 0.4161], ["Bi", "1a", 0.6543, 0.3284, 0.6891], ["Bi", "1a", 0.7102, 0.6765, 0.8521], ["Bi", "1a", 0.7547, 0.257, 0.9379], ["Bi", "1a", 0.7982, 0.9295, 0.247], ["Bi", "1a", 0.8206, 0.867, 0.5095], ["Bi", "1a", 0.8438, 0.5477, 0.3373], ["Bi", "1a", 0.9154, 0.0828, 0.7451], ["Bi", "1a", 0.9961, 0.3606, 0.1574], ["Ga", "1a", 0.7668, 0.6047, 0.0902], ["O", "1a", 0.0086, 0.1058, 0.2107], ["O", "1a", 0.0166, 0.6088, 0.4567], ["O", "1a", 0.09, 0.3192, 0.0326], ["O", "1a", 0.1558, 1.0021, 0.7067], ["O", "1a", 0.1846, 0.6669, 0.7815], ["O", "1a", 0.1971, 0.1494, 0.9042], ["O", "1a", 0.211, 0.6635, 0.2725], ["O", "1a", 0.2583, 0.7239, 0.5929], ["O", "1a", 0.2652, 0.8326, 0.9738], ["O", "1a", 0.274, 0.3154, 0.5927], ["O", "1a", 0.2945, 0.357, 0.2209], ["O", "1a", 0.3094, 0.035, 0.2794], ["O", "1a", 0.3195, 0.5284, 0.4202], ["O", "1a", 0.3334, 0.5278, 0.9015], ["O", "1a", 0.3853, 0.6059, 0.0924], ["O", "1a", 0.4484, 0.2858, 0.4044], ["O", "1a", 0.4572, 0.2952, 0.7886], ["O", "1a", 0.4773, 0.9274, 0.148], ["O", "1a", 0.4813, 0.0995, 0.604], ["O", "1a", 0.4893, 0.5909, 0.7082], ["O", "1a", 0.52, 0.1123, 0.9623], ["O", "1a", 0.5749, 0.8025, 0.537], ["O", "1a", 0.652, 0.5077, 0.1947], ["O", "1a", 0.6656, 0.5053, 0.9823], ["O", "1a", 0.6897, 0.6434, 0.404], ["O", "1a", 0.688, 0.1842, 0.2799], ["O", "1a", 0.7022, 0.1613, 0.7723], ["O", "1a", 0.7578, 0.3299, 0.4711], ["O", "1a", 0.7689, 0.2241, 0.0926], ["O", "1a", 0.7829, 0.819, 0.0941], ["O", "1a", 0.7695, 0.8501, 0.7222], ["O", "1a", 0.8127, 0.5292, 0.7844], ["O", "1a", 0.8247, 0.0418, 0.919], ["O", "1a", 0.8202, 0.0214, 0.4028], ["O", "1a", 0.8837, 0.0989, 0.5922], ["O", "1a", 0.9582, 0.7959, 0.2854], ["O", "1a", 0.9575, 0.7942, 0.9038], ["O", "1a", 0.9662, 0.4203, 0.6475], ["O", "1a", 0.972, 0.5912, 0.0987]], "relaxed_in": "r²SCAN", "before_relaxation": {"source": "a calculated one from the Materials Project", "space_group": "P1", "cell": {"a": 8.943, "b": 8.945, "c": 14.567, "alpha": 90.19, "beta": 90.09, "gamma": 109.56}, "sites": [["Bi", "1a", 0, 0, 0], ["Bi", "1a", 0.0008, 0.3341, 0.5227], ["Bi", "1a", 0.0394, 0.6802, 0.6794], ["Bi", "1a", 0.0968, 0.624, 0.931], ["Bi", "1a", 0.1671, 0.8298, 0.1877], ["Bi", "1a", 0.2033, 0.1896, 0.3332], ["Bi", "1a", 0.2486, 0.0786, 0.5782], ["Bi", "1a", 0.2586, 0.7398, 0.4351], ["Bi", "1a", 0.2893, 0.4261, 0.7606], ["Bi", "1a", 0.3493, 0.0416, 0.8425], ["Bi", "1a", 0.3565, 0.3753, 0.01], ["Bi", "1a", 0.439, 0.5918, 0.2406], ["Bi", "1a", 0.498, 0.835, 0.6697], ["Bi", "1a", 0.5011, 0.4881, 0.5015], ["Bi", "1a", 0.5088, 0.8349, 0.0236], ["Bi", "1a", 0.5453, 0.1876, 0.1731], ["Bi", "1a", 0.599, 0.124, 0.4238], ["Bi", "1a", 0.6601, 0.3319, 0.6898], ["Bi", "1a", 0.7103, 0.6787, 0.8507], ["Bi", "1a", 0.7529, 0.2608, 0.9409], ["Bi", "1a", 0.7955, 0.9286, 0.2531], ["Bi", "1a", 0.8325, 0.867, 0.511], ["Bi", "1a", 0.846, 0.5439, 0.3377], ["Bi", "1a", 0.92, 0.086, 0.7495], ["Bi", "1a", 0.999, 0.3519, 0.1593], ["Ga", "1a", 0.7669, 0.601, 0.0936], ["O", "1a", 0.0104, 0.1046, 0.2139], ["O", "1a", 0.0181, 0.6138, 0.4602], ["O", "1a", 0.0888, 0.3052, 0.0333], ["O", "1a", 0.1603, 0.9939, 0.7092], ["O", "1a", 0.1954, 0.6668, 0.785], ["O", "1a", 0.1979, 0.1481, 0.9057], ["O", "1a", 0.2113, 0.6587, 0.2738], ["O", "1a", 0.2646, 0.7292, 0.5929], ["O", "1a", 0.2674, 0.8367, 0.9771], ["O", "1a", 0.2723, 0.3219, 0.5947], ["O", "1a", 0.2867, 0.3528, 0.223], ["O", "1a", 0.3102, 0.0278, 0.2855], ["O", "1a", 0.3267, 0.5337, 0.4169], ["O", "1a", 0.3417, 0.529, 0.9039], ["O", "1a", 0.384, 0.5997, 0.0939], ["O", "1a", 0.4504, 0.2837, 0.4064], ["O", "1a", 0.4579, 0.2906, 0.7875], ["O", "1a", 0.4715, 0.9205, 0.1543], ["O", "1a", 0.4895, 0.1021, 0.5985], ["O", "1a", 0.5009, 0.5953, 0.7118], ["O", "1a", 0.5178, 0.113, 0.966], ["O", "1a", 0.5831, 0.8021, 0.5362], ["O", "1a", 0.6577, 0.4969, 0.1999], ["O", "1a", 0.6632, 0.4947, 0.9872], ["O", "1a", 0.6931, 0.6469, 0.4044], ["O", "1a", 0.6963, 0.1769, 0.2831], ["O", "1a", 0.7039, 0.1592, 0.7734], ["O", "1a", 0.7636, 0.3377, 0.4742], ["O", "1a", 0.7683, 0.2177, 0.094], ["O", "1a", 0.7688, 0.8134, 0.0964], ["O", "1a", 0.7732, 0.8499, 0.7248], ["O", "1a", 0.8157, 0.5281, 0.7852], ["O", "1a", 0.8266, 0.0406, 0.915], ["O", "1a", 0.8368, 0.026, 0.404], ["O", "1a", 0.8963, 0.0982, 0.593], ["O", "1a", 0.9584, 0.7916, 0.2844], ["O", "1a", 0.959, 0.7905, 0.9042], ["O", "1a", 0.968, 0.4189, 0.6533], ["O", "1a", 0.9778, 0.5959, 0.0966]]}}, "values": {"formation_energy_eV_per_atom": -1.313, "energy_above_hull_meV_per_atom": 3, "cohesive_energy_eV_per_atom": 3.94, "band_gap_eV": 2.77, "density_g_per_cm3": 9.16, "volume_Å3_per_atom": 16.51, "magnetic_order": "none", "formation_energy_with_spin_orbit_eV_per_atom": -1.151, "band_gap_with_spin_orbit_eV": 2.51, "dimensions_of_bonding": 3, "is_polar": true, "nearest_neighbours_Å": {"Ga–O": 1.85, "Bi–O": 2.06}, "neighbours": {"Bi1, Bi10, Bi11, Bi18, Bi20 and Bi24": "5 O at 2.06 to 2.72 Å [more O from 3.09 Å]", "Bi2, Bi3, Bi4, Bi5, Bi9, Bi15 and Bi23": "5 O (3 at 2.07 to 2.26 and 2 at 2.52 to 2.79 Å) [more O from 3.08 Å]", "Bi6 and Bi22": "4 O at 2.07 to 2.45 Å [BiO₄, all to one side, with angles of 75 to 163°]", "Bi7": "3 O (1 at 2.06, 1 at 2.07 and 1 at 2.09 Å) [BiO₃ trigonal pyramid]", "Bi8, Bi12, Bi17, Bi19, Bi21 and Bi25": "5 O (4 at 2.07 to 2.47 and 1 at 2.76 to 3.04 Å) [more O from 3.07 Å]", "Bi13": "5 O (3 at 2.11 to 2.25 and 2 at 2.52 to 2.63 Å) [1 more O at 3.07 Å]", "Bi14": "5 O (4 at 2.09 to 2.42 and 1 at 2.74 Å) [2 more O at 3.10 to 3.13 Å]", "Bi16": "6 O (3 at 2.08 to 2.22 and 3 at 2.62 to 3.01 Å) [1 more O at 3.16 Å]", "Ga": "4 O (1 at 1.85 and 3 at 1.87 Å) [GaO₄ tetrahedron]", "O1, O7, O25 and O34": "3 Bi (1 at 2.07 to 2.08 and 2 at 2.33 to 2.47 Å)", "O2, O5, O9, O12, O14, O28, O33 and O38": "3 Bi (2 at 2.07 to 2.25 and 1 at 2.57 to 2.68 Å, the nearest two 118 to 122° apart)", "O3, O11, O13, O20 and O26": "3 Bi (2 at 2.07 to 2.22 and 1 at 2.72 to 2.86 Å, the nearest two 121 to 126° apart)", "O4 and O10": "4 Bi (1 at 2.07 to 2.09 and 3 at 2.42 to 2.79 Å)", "O6, O27 and O32": "3 Bi at 2.07 to 2.53 Å", "O8, O16 and O35": "3 Bi at 2.16 to 2.30 Å", "O15, O17, O29, O36 and O37": "3 Bi at 2.16 to 2.26 Å", "O18": "3 Bi (1 at 2.08, 1 at 2.20 and 1 at 2.69 Å, the nearest two 119° apart)", "O19": "4 Bi (1 at 2.06 and 3 at 2.42 to 2.87 Å)", "O21": "4 Bi (3 at 2.08 to 2.54 and 1 at 3.01 Å)", "O22": "4 Bi (2 at 2.10 to 2.11 and 2 at 2.74 to 3.04 Å, the nearest two 122° apart)", "O23 and O24": "1 Ga at 1.85 to 1.87 Å and 3 Bi (1 at 2.31 to 2.38 and 2 at 2.60 to 2.72 Å)", "O30 and O39": "1 Ga at 1.87 Å and 3 Bi at 2.31 to 2.77 Å", "O31": "3 Bi (1 at 2.06, 1 at 2.38 and 1 at 2.52 Å)"}, "shortest_distances_of_other_pairs_Å": {"Bi–Bi": 3.53, "Bi–Ga": 3.54}, "lowest_mixture_of_other_formulas": [{"formula": "Bi2O3", "space_group": "P2_1/c", "share_of_atoms": 0.942, "formation_energy_eV_per_atom": -1.284, "structure_is_from": "the Materials Project"}, {"formula": "Bi2Ga4O9", "space_group": "Pbam", "share_of_atoms": 0.058, "formation_energy_eV_per_atom": -1.841, "structure_is_from": "the Materials Project"}], "energy_above_that_mixture_meV_per_atom": 3}, "notes_on_the_results": {"notes": ["Through its 3 to 6 O, each Bi shares edges with 0 to 3 Bi, and corners with 5 to 10 Bi (Bi–O–Bi 98 to 143°) and 0 to 1 Ga. Through its 4 O, Ga shares corners with 12 Bi.", "No moments survive from a start with parallel spins.", "Whether the band gap is direct is left open, since the calculated cell is nearly 2 copies of a smaller one, whose bands it folds together.", "Its band edges weren't searched for again with spin–orbit coupling, so its gap with that may be too wide.", "Without spin–orbit coupling, a wide gap in r²SCAN of an oxide of Bi is typically within about 10% of the measured edge of absorption."]}, "run_times": {"relaxation_and_ground_state": ["The learned potential PET-MAD, first guess at the structure, which DFT may not use (65 atoms): 27 s on 4 vCPUs (AMD EPYC).", "r²SCAN single point, 2 runs (65 atoms): 1.9 min (8 k-points) and 4.8 min (12 k-points, spin-polarised) on 4 vCPUs (Intel Xeon).", "r²SCAN single point (65 atoms, 48 k-points): 1.8 min on 16 vCPUs (AMD EPYC).", "r²SCAN relaxation (65 atoms, 12 k-points, 8 steps): 3.7 min on 16 vCPUs (Intel Xeon).", "r²SCAN single point with band energies (65 atoms, 12 k-points, bands at 62 k-points): 1.7 min on 16 vCPUs (AMD EPYC).", "r²SCAN single point with band energies (65 atoms, 12 k-points, bands at 30 k-points): 5 s on one H100 GPU.", "r²SCAN+SOC single point with band energies (65 atoms, 8 k-points, bands at 12 k-points): 8 s on one H100 GPU.", "Together these used 2.4 vCPU-hours and 13 s of an H100."]}}